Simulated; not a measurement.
{"title": "Selective deposition: binding and first reactions of Ru(chd)(CO)₃ [tricarbonyl(1,3-cyclohexadiene)ruthenium] on Si(100)-(2×1), with one H on each dimer atom", "notation": "A star marks what is bound to the surface. ·H marks a molecule or ligand that has taken up a hydrogen. chd is 1,3-cyclohexadiene and CO is carbonyl.", "series": [{"series": "Selective deposition: Ru(chd)(CO)₃ [tricarbonyl(1,3-cyclohexadiene)ruthenium] on each surface", "what_changes": "the surface"}, {"series": "Selective deposition: each precursor on Si(100)-(2×1), with one H on each dimer atom", "what_changes": "the precursor"}], "method": {"slab": "The slab was cut from the bulk crystal, with 7 atomic layers and an H-capped back. The lowest 2 layers and their H are held. For this record DFT relaxed all but the 32 held atoms of the slab's 80 (Si₅₆H₂₄), in a periodic cell of 10.87 by 10.87 Å at 90° (1.18 nm²) that is 32.5 Å high.", "dft": "Plane-wave PAW DFT, with a cutoff of 540 eV (around which the plane waves fade out), a 2×2 mesh of k-points shifted from Γ by 0.5 and 0.5 of a step, Gaussian smearing of 0.01 eV and a dipole correction. Each gas is one molecule in a box, at the same cutoff. Structures were converged on r²SCAN+rVV10's own forces, to 0.03 eV/Å unless a doubt says otherwise, by our optimiser, in which a learned potential only chooses the next point. Each energy is then a single point with a search for lower electronic states, magnetic ones included. The values in HSE06-D3(BJ), optB88-vdW, rev-vdW-DF2 and ωB97M-V are such single points on r²SCAN+rVV10's structures, and not those methods' own minima or saddles. The values on a finer k-mesh are single points on the same structures.", "search_for_poses": "Poses of the whole molecule were proposed by the learned potential PET-MAD-S 1.6.0 and another learned potential, from 240 starts and by brief heating. DFT relaxed 6 of the lowest. The bound state is the lowest that stayed whole, of those and of the reactions' own starts, and a lower one may exist.", "search_for_reactions": "The sorts of reaction were chosen by rule, from the molecule's groups and the face's sites. Each was searched with the potential PET-MAD (PET-MAD-S 1.6, learned from r²SCAN without spin), with D3(BJ) added, from many docked starts at a few sites of each kind and from the lowest poses, by climbing from half-made bonds and by driving them. A second search with a learned potential proposed further paths. DFT followed the likeliest paths of the likeliest sorts, going by their tops and by how firmly their products are held. A product is its own path's, and a lower one may lie at another site. A saddle has a negative curvature in DFT, and was followed down on both sides. No barrier was searched for between the gas, the bound state and a path's own start. A lower path, or another reaction altogether, may exist.", "warnings": "The optimiser's points go through the program's interface for dynamics, which can warn of a trajectory's energy whenever the search jumps to an unrelated structure. A real change of electronic state at a given structure shows against its single point, and is then listed as a doubt.", "states": "All of these are r²SCAN+rVV10's, unless a key names another method. An atom's number is its place in the cell, and a bonded neighbour is any atom within about 1.3 times the sum of the covalent radii, which at a saddle can be a mere contact. Energies count from the surface before the step, with any arriving gas far away. An imaginary wavenumber is from DFT's curvature along a direction that the optimiser's model gave, so its size is a lower limit. Bader's charges are left out where their basins were doubtful, and on a slab with covalent bonds between like atoms, where their signs can mislead. Löwdin's are on another scale, and are too positive by the electrons that their orbitals miss, as their mean shows. A slab's gap and edges are those of the whole thin slab at its k-points, surface states and underside included, so they aren't the material's own. Those points omit Γ, so they can overstate even the slab's gap, and serve only to compare states. Where a molecule has no bound empty level, its LUMO is a state of its box. The dipole is the whole cell's, and is positive where its positive end is on top. Lists of vibrations hold the other atoms still, and so can give a smaller imaginary one. Positions are those of the molecule and the atoms that hold it, with the vacuum along +z."}, "known_errors": ["This method's transition states missed our check against measurements: r²SCAN+rVV10 put 18 of 19, mostly of small molecules on silicon and metals, lower against the gas than experiments do, and was off by 0.38 eV on average (76% of their mean size, or 3.7 decades in a rate at 250 °C), and rev-vdW-DF2 by 0.30 eV (59%). A second check judged r²SCAN+rVV10's mean errors by pass marks that we fixed beforehand. Its measurements are mostly of small molecules, and its desorptions mostly of weakly bound ones, near 200 K. The 55 free-energy barriers to desorption from metals were 22% off, mostly too high, which passes, but is no better than guessing one value for all (rev-vdW-DF2 was 30% off, mostly too low, and misses). Without Au and Ag r²SCAN+rVV10's error is 32%, which would miss. The 31 on bare oxides and graphite were 18% off, which passes (rev-vdW-DF2 was 29% off, and misses). The 20 prefactors of desorption were 1.5 decades off, mostly too high, which only just passes, but is no better than guessing one value for all. The 16 free-energy barriers to a first reaction on metals were 26% off, mostly too low, which misses (rev-vdW-DF2 was 26% off, mostly too low, and misses). The 14 free-energy barriers to a layer's decomposition on metals were 51% off, mostly too high, which misses, and is no better than guessing one value for all (rev-vdW-DF2 was 50% off, and misses). The worst was four times too high, in a perfect layer that left its fragments no free site, and 3 more layers gave no value. The 10 chances that a precursor reacts at a collision were 4.2 decades off, too high in 8, which misses, and is no better than guessing one value for all (rev-vdW-DF2 was 4.0 decades off, too high in 8, and misses). About half of those references are our estimates from the dose that saturates a face, whereas the calculation is for its best site. The 12 chances that H₂ or CH₄ reacts at a collision with a metal were 1.6 decades off, too high in 12, which passes (rev-vdW-DF2 was 1.0 decades off, too high in 10, and passes). The 43 full layers' densities were 27% off, which misses. On metals the outcome was right for 42 of 43 molecules that react on heating, and 18 of 27 that leave whole, which misses. Another 5 of its slowest cases hadn't ended. No rate was checked for a precursor of Mo, Ru or Hf, on a native oxide, or for any precursor on a layer.", "In r²SCAN+rVV10, 39 bound states moved by 0.02 eV on average (1% of the binding), and by 0.2 eV at most. The tops of 34 fastest reactions moved by 0.11 eV (11% of the barrier): four were lower by 0.1 to 0.5 eV, and three were higher, the worst by 0.8 and 1.2 eV. Once a slower reaction's top fell by 0.5 eV, which made it the fastest. Both searches share their potentials and their rules for sites, so they can miss the same path.", "Outside the rates, energies are electronic ones, extrapolated to no smearing, with no zero-point, thermal or entropy terms and no spin–orbit coupling. They hold for this slab and coverage, and the slab's size wasn't varied for this case.", "The face is one ideal slab, without steps, defects or impurities other than any that its description names, and it carries one such molecule in each cell.", "These are calculated steps on ideal slabs, and no forecast of whether or where a film grows, even where the methods agree. A rule that we built on such steps called 22 of 50 published cases of selective deposition rightly (44%), where always saying “no selectivity” gets 25.", "Our H-terminated Si(100) is taken to keep all its H, but a dimer's loss of H₂ costs only 2.2 eV on average in r²SCAN+rVV10. So a hot face has some bare dimers, whose reactions are left out, and can outweigh those that are given."], "doubts": ["This is the flat monohydride, whereas a wafer that was last cleaned in HF is rougher and richer in H."], "binding": {"value": {"quantity": "adsorption energy, which is negative where it binds. With its sign turned it's the barrier to desorption, if none lies in the way of adsorption", "eV": {"r²SCAN+rVV10": -0.48, "HSE06-D3(BJ)": -0.6, "optB88-vdW": -0.65, "rev-vdW-DF2": -0.46, "ωB97M-V": -0.58, "r²SCAN+rVV10 on a finer k-mesh": -0.48}, "agreement": "The slab's 5 methods with dispersion agree on the sign, and span 0.19 eV, or 40% of r²SCAN+rVV10's value."}, "relaxed_poses_above_the_lowest_in_r²SCAN+rVV10_eV": "0.00, 0.00, 0.01, 0.01, 0.78 (it reacted), 0.86 (it reacted). These are the relaxations' own energies, before any search for a lower magnetic state.", "held_by": "no bond or hydrogen bond, going by distances", "shortest_distances_Å": {"its H to the face's H": 2.16}, "states": {"the surface alone": {"bonded_neighbours_Å": {"H73": "Si49 1.49", "H78": "Si54 1.49"}, "loewdin_charges_e": {"H73": -0.04, "H78": -0.04, "mean of all atoms": 0.04}, "gap_eV": {"r²SCAN+rVV10": 1.69, "HSE06-D3(BJ)": 2.12}, "band_edges_from_the_vacuum_eV": {"r²SCAN+rVV10": {"highest_filled": -5.24, "lowest_empty": -3.56}, "HSE06-D3(BJ)": {"highest_filled": -5.49, "lowest_empty": -3.37}}, "dipole_e_Å": 0.04}, "the free molecule": {"bonded_neighbours_Å": {"Ru81": "C96 1.91, C98 1.91, C100 1.91, C85 2.19, C86 2.19, C84 2.22, C87 2.22", "H89": "C82 1.09", "C96": "O97 1.15, Ru81 1.91"}, "loewdin_charges_e": {"Ru81": 0.74, "H89": 0.2, "C96": 0.21, "mean of all atoms": 0.05}, "homo_lumo_gap_eV": {"r²SCAN+rVV10": 4.21, "HSE06-D3(BJ)": 5.0}}, "the bound molecule": {"bonded_neighbours_Å": {"H73": "Si49 1.49", "H78": "Si54 1.49", "Ru81": "C96 1.91, C98 1.91, C100 1.91, C86 2.20, C85 2.20, C84 2.23, C87 2.23", "H89": "C82 1.09", "C96": "O97 1.15, Ru81 1.91"}, "loewdin_charges_e": {"H73": -0.06, "H78": -0.07, "Ru81": 0.74, "H89": 0.19, "C96": 0.2, "mean of all atoms": 0.04}, "gap_eV": {"r²SCAN+rVV10": 1.68, "HSE06-D3(BJ)": 2.11}, "dipole_e_Å": 0.23}}, "vibrations": {"method": "r²SCAN+rVV10, harmonic, with imaginary wavenumbers written as negative", "moving_atoms": "C9H8O3Ru", "zero_point_energy_less_the_reactants_eV": 0.01, "wavenumbers_per_cm": [3180, 3165, 3134, 3128, 3061, 3020, 2995, 2985, 2090, 2030, 2018, 1494, 1477, 1459, 1442, 1416, 1352, 1331, 1271, 1257, 1199, 1154, 1125, 1089, 1042, 1019, 1015, 951, 936, 886, 861, 853, 850, 814, 643, 601, 581, 546, 544, 528, 485, 477, 468, 457, 454, 411, 406, 375, 332, 248, 164, 104, 96, 91, 82, 75, 71, 47, 43, 30, 27, 12, 6]}, "positions_Å": "Si49 3.24 4.92 14.92; Si54 -0.52 8.67 14.93; H73 2.87 5.29 16.32; H78 -0.16 8.31 16.34; Ru81 2.48 6.38 19.35; C82 -0.57 6.45 18.78; C83 -0.02 5.32 17.90; C84 1.24 4.74 18.50; C85 1.36 4.57 19.91; C86 0.90 5.66 20.69; C87 0.36 6.75 19.93; H88 -1.56 6.17 19.18; H89 -0.73 7.35 18.19; H90 -0.76 4.52 17.79; H91 0.19 5.68 16.89; H92 1.75 4.00 17.89; H93 1.88 3.73 20.37; H94 1.04 5.69 21.76; H95 0.14 7.66 20.48; C96 2.52 7.50 17.81; O97 2.54 8.15 16.86; C98 4.16 5.52 19.02; O99 5.14 4.99 18.76; C100 3.24 7.62 20.60; O101 3.66 8.38 21.35"}, "reactions": [{"sort": "loss of its CO to the gas", "equation": "Ru(chd)(CO)₃ → Ru(chd)(CO)₂* + CO", "reacting_bonds": {"where_the_path's_search_began": "at a SiH bonded to three Si", "bonds_to_break": ["Ru81–C98"], "pairs_that_the_search_drew_together": ["Ru81–H73", "Ru81–Si49"], "bonds_free_to_break_or_stay": ["Si49–H73"]}, "outcome": "One saddle was found on the path.", "values": [{"quantity": "barrier, from the bound molecule to the highest saddle", "eV": {"r²SCAN+rVV10": 1.52, "HSE06-D3(BJ)": 1.52, "optB88-vdW": 1.41, "rev-vdW-DF2": 1.46, "ωB97M-V": 1.5, "r²SCAN+rVV10 on a finer k-mesh": 1.52}, "agreement": "The slab's 5 methods with dispersion span 0.11 eV, or 7% of r²SCAN+rVV10's value."}, {"quantity": "energy of the highest saddle, from the reactants apart", "eV": {"r²SCAN+rVV10": 1.04, "HSE06-D3(BJ)": 0.92, "optB88-vdW": 0.76, "rev-vdW-DF2": 1.0, "ωB97M-V": 0.93, "r²SCAN+rVV10 on a finer k-mesh": 1.04}, "agreement": "The slab's 5 methods with dispersion agree on the sign, and span 0.28 eV, or 27% of r²SCAN+rVV10's value."}, {"quantity": "reaction energy with all the products on the surface, from the reactants apart", "eV": {"r²SCAN+rVV10": 0.35, "HSE06-D3(BJ)": 0.06, "optB88-vdW": 0.18, "rev-vdW-DF2": 0.36, "ωB97M-V": -0.06, "r²SCAN+rVV10 on a finer k-mesh": 0.35}, "agreement": "The slab's 5 methods with dispersion disagree on the sign, and span 0.42 eV, or 120% of r²SCAN+rVV10's value."}, {"quantity": "reaction energy with the by-product in the gas, from the reactants apart", "eV": {"r²SCAN+rVV10": 0.49, "HSE06-D3(BJ)": 0.24, "optB88-vdW": 0.38, "rev-vdW-DF2": 0.51, "ωB97M-V": 0.1, "r²SCAN+rVV10 on a finer k-mesh": 0.49}, "agreement": "The slab's 5 methods with dispersion agree on the sign, and span 0.41 eV, or 84% of r²SCAN+rVV10's value."}, {"quantity": "desorption energy of the by-product, which includes the surface's relaxation afterwards, with no barrier searched for", "eV": {"r²SCAN+rVV10": 0.14, "HSE06-D3(BJ)": 0.18, "optB88-vdW": 0.2, "rev-vdW-DF2": 0.15, "ωB97M-V": 0.16, "r²SCAN+rVV10 on a finer k-mesh": 0.14}, "agreement": "The slab's 5 methods with dispersion agree on the sign, and span 0.06 eV, or 43% of r²SCAN+rVV10's value."}], "states": [{"state": "the path's start", "is": "a minimum", "energy_eV": -0.39, "lengths_Å": {"Ru81–C98": 1.91, "Ru81–H73": 3.57, "Ru81–Si49": 4.97, "Si49–H73": 1.49}, "bonded_neighbours_Å": {"Si49": "H73 1.49, Si41 2.35, Si48 2.36, Si52 2.41", "H73": "Si49 1.49", "Ru81": "C96 1.91, C100 1.91, C98 1.91, C86 2.19, C85 2.19, C87 2.22, C84 2.23", "C98": "O99 1.15, Ru81 1.91"}, "loewdin_charges_e": {"Si49": 0.16, "H73": -0.06, "Ru81": 0.75, "C98": 0.19, "mean of all atoms": 0.04}, "gap_eV": {"r²SCAN+rVV10": 1.68, "HSE06-D3(BJ)": 2.12}, "dipole_e_Å": 0.21}, {"state": "the saddle", "is": "a saddle", "energy_eV": 1.04, "lengths_Å": {"Ru81–C98": 2.6, "Ru81–H73": 2.15, "Ru81–Si49": 3.65, "Si49–H73": 1.51}, "imaginary_wavenumber_per_cm": 101, "bonded_neighbours_Å": {"Si49": "H73 1.51, Si48 2.35, Si41 2.35, Si52 2.40", "H73": "Si49 1.51", "Ru81": "C100 1.88, C96 1.88, C87 2.12, C86 2.19, C85 2.24, C84 2.28", "C98": "O99 1.14"}, "loewdin_charges_e": {"Si49": 0.18, "H73": -0.1, "Ru81": 0.66, "C98": 0.16, "mean of all atoms": 0.04}, "gap_eV": {"r²SCAN+rVV10": 1.51, "HSE06-D3(BJ)": 2.06}, "dipole_e_Å": 0.15}, {"state": "the path's end", "is": "a minimum", "energy_eV": 0.35, "lengths_Å": {"Ru81–C98": 4.18, "Ru81–H73": 1.65, "Ru81–Si49": 2.52, "Si49–H73": 1.88}, "bonded_neighbours_Å": {"Si49": "H73 1.88, Si48 2.38, Si41 2.40, Si52 2.42, Ru81 2.52", "H73": "Ru81 1.65, Si49 1.88", "Ru81": "H73 1.65, C100 1.89, C96 1.91, C86 2.19, C85 2.20, C87 2.23, C84 2.28, Si49 2.52", "C98": "O99 1.13"}, "loewdin_charges_e": {"Si49": 0.06, "H73": -0.07, "Ru81": 0.67, "C98": 0.25, "mean of all atoms": 0.04}, "gap_eV": {"r²SCAN+rVV10": 1.68, "HSE06-D3(BJ)": 2.11}, "dipole_e_Å": 0.5}, {"state": "the surface after the step", "is": "a minimum", "lengths_Å": {"Ru81–H73": 1.65, "Ru81–Si49": 2.53, "Si49–H73": 1.88}, "bonded_neighbours_Å": {"Si49": "H73 1.88, Si48 2.37, Si41 2.40, Si52 2.42, Ru81 2.53", "H73": "Ru81 1.65, Si49 1.88", "Ru81": "H73 1.65, C100 1.89, C96 1.91, C86 2.19, C85 2.21, C87 2.23, C84 2.28, Si49 2.53"}, "loewdin_charges_e": {"Si49": 0.06, "H73": -0.07, "Ru81": 0.67, "mean of all atoms": 0.04}, "gap_eV": {"r²SCAN+rVV10": 1.68, "HSE06-D3(BJ)": 2.11}, "band_edges_from_the_vacuum_eV": {"r²SCAN+rVV10": {"highest_filled": -4.52, "lowest_empty": -2.84}, "HSE06-D3(BJ)": {"highest_filled": -4.78, "lowest_empty": -2.67}}, "dipole_e_Å": 0.51}, {"state": "the leaving gas", "is": "a molecule of CO", "bonded_neighbours_Å": {"C98": "O99 1.13"}, "loewdin_charges_e": {"C98": 0.27, "mean of all atoms": 0.09}, "homo_lumo_gap_eV": {"r²SCAN+rVV10": 7.82, "HSE06-D3(BJ)": 9.19}}], "vibrations_at_its_top": {"method": "r²SCAN+rVV10, harmonic, with imaginary wavenumbers written as negative", "moving_atoms": "C9H8O3Ru", "zero_point_energy_less_the_reactants_eV": -0.05, "wavenumbers_per_cm": [3182, 3148, 3125, 3123, 3070, 3050, 3004, 2990, 2075, 2024, 1982, 1501, 1479, 1467, 1442, 1414, 1352, 1335, 1268, 1264, 1204, 1155, 1123, 1088, 1041, 1031, 1014, 974, 919, 886, 851, 848, 837, 811, 624, 590, 574, 564, 543, 498, 493, 479, 452, 429, 374, 318, 254, 232, 205, 157, 114, 99, 87, 83, 71, 64, 61, 50, 33, 24, 22, 12, -109]}, "positions_Å": {"the saddle": "Si41 4.16 6.73 13.72; Si48 1.43 4.00 13.72; Si49 3.23 4.92 14.90; Si52 4.93 3.22 14.94; H73 2.82 5.33 16.30; Ru81 2.46 5.52 18.41; C82 0.72 7.02 20.37; C83 -0.19 6.91 19.13; C84 0.19 5.72 18.27; C85 0.53 4.49 18.90; C86 1.35 4.56 20.04; C87 1.76 5.91 20.38; H88 0.14 6.96 21.29; H89 1.24 7.98 20.38; H90 -1.23 6.80 19.43; H91 -0.13 7.82 18.54; H92 -0.29 5.66 17.30; H93 0.30 3.54 18.44; H94 1.71 3.68 20.55; H95 2.52 6.01 21.15; C96 2.66 7.28 17.78; O97 2.70 8.41 17.54; C98 2.86 3.01 17.85; O99 3.10 2.16 18.56; C100 4.25 5.36 18.95; O101 5.34 5.30 19.32", "the surface after the step": "Si41 4.14 6.68 13.78; Si48 1.45 4.02 13.75; Si49 3.21 4.90 15.08; Si52 4.95 3.22 14.91; H73 2.92 3.98 16.70; Ru81 2.73 5.41 17.51; C82 0.82 6.85 19.47; C83 -0.15 6.28 18.43; C84 0.47 5.13 17.65; C85 1.15 4.13 18.38; C86 2.01 4.59 19.42; C87 2.08 6.01 19.55; H88 0.35 6.88 20.46; H89 1.09 7.88 19.23; H90 -1.06 5.91 18.91; H91 -0.48 7.05 17.74; H92 -0.07 4.81 16.77; H93 1.13 3.08 18.11; H94 2.65 3.92 19.96; H95 2.85 6.40 20.21; C96 2.67 7.21 16.89; O97 2.66 8.30 16.53; C100 4.57 5.35 17.93; O101 5.67 5.32 18.24"}}, {"sort": "addition of the face's Si–H to its chd ligand and its Ru", "equation": "Si–H* + Ru(chd)(CO)₃ → Si–Ru(CO)₃(chd·H)*", "reacting_bonds": {"where_the_path's_search_began": "at a SiH bonded to three Si, with that group's own hydrogen", "bonds_to_form": ["H79–C85", "Ru81–Si55"], "bonds_to_break": ["Si55–H79"], "bonds_free_to_break_or_stay": ["Ru81–C85"]}, "outcome": "Three saddles were found on the path.", "doubts": ["Some of these results are doubtful; see the notes after them."], "values": [{"quantity": "barrier, from the bound molecule to the highest saddle", "eV": {"r²SCAN+rVV10": 1.25, "HSE06-D3(BJ)": 1.2, "optB88-vdW": 1.13, "rev-vdW-DF2": 1.21, "ωB97M-V": 1.47, "r²SCAN+rVV10 on a finer k-mesh": 1.25}, "agreement": "The slab's 5 methods with dispersion span 0.34 eV, or 27% of r²SCAN+rVV10's value."}, {"quantity": "energy of the highest saddle, from the reactants apart", "eV": {"r²SCAN+rVV10": 0.77, "HSE06-D3(BJ)": 0.6, "optB88-vdW": 0.49, "rev-vdW-DF2": 0.74, "ωB97M-V": 0.89, "r²SCAN+rVV10 on a finer k-mesh": 0.77}, "agreement": "The slab's 5 methods with dispersion agree on the sign, and span 0.40 eV, or 52% of r²SCAN+rVV10's value."}, {"quantity": "reaction energy with all the products on the surface, from the reactants apart", "eV": {"r²SCAN+rVV10": -0.17, "HSE06-D3(BJ)": -0.4, "optB88-vdW": -0.27, "rev-vdW-DF2": -0.09, "ωB97M-V": -0.29, "r²SCAN+rVV10 on a finer k-mesh": -0.17}, "agreement": "The slab's 5 methods with dispersion agree on the sign, and span 0.31 eV, or 182% of r²SCAN+rVV10's value."}], "states": [{"state": "saddle 1", "is": "a saddle", "energy_eV": 0.77, "lengths_Å": {"H79–C85": 2.81, "Ru81–Si55": 3.75, "Si55–H79": 1.52, "Ru81–C85": 2.28}, "angles_deg": {"Si55–H79–C85": 139, "Ru81–C85–H79": 51, "H79–Si55–Ru81": 7, "C85–Ru81–Si55": 81}, "imaginary_wavenumber_per_cm": 57, "bonded_neighbours_Å": {"Si55": "H79 1.52, Si47 2.35, Si42 2.36, Si54 2.40", "H79": "Si55 1.52", "Ru81": "C96 1.84, C98 1.86, C100 1.91, C85 2.28, C84 2.31", "C85": "H93 1.08, C84 1.40, C86 1.46, Ru81 2.28"}, "loewdin_charges_e": {"Si55": 0.15, "H79": -0.12, "Ru81": 0.61, "C85": -0.23, "mean of all atoms": 0.04}, "gap_eV": {"r²SCAN+rVV10": 1.67, "HSE06-D3(BJ)": 2.1}, "dipole_e_Å": 0.04, "other_bonds_since_the_reactants": "Ru81–C86 and Ru81–C87 parted"}, {"state": "the path's end", "is": "a minimum", "energy_eV": -0.17, "lengths_Å": {"H79–C85": 1.21, "Ru81–Si55": 2.56, "Si55–H79": 3.18, "Ru81–C85": 2.37}, "bonded_neighbours_Å": {"Si55": "Si47 2.38, Si42 2.40, Si54 2.43, Ru81 2.56", "H79": "C85 1.21, Ru81 1.85", "Ru81": "H79 1.85, C98 1.86, C100 1.94, C96 1.94, C84 2.15, C85 2.37, Si55 2.56", "C85": "H93 1.09, H79 1.21, C84 1.49, C86 1.49, Ru81 2.37"}, "loewdin_charges_e": {"Si55": -0.09, "H79": 0.11, "Ru81": 0.65, "C85": -0.2, "mean of all atoms": 0.04}, "gap_eV": {"r²SCAN+rVV10": 1.66, "HSE06-D3(BJ)": 2.1}, "dipole_e_Å": 0.41, "other_bonds_since_the_reactants": "H79–Ru81 formed, and Ru81–C86 and Ru81–C87 parted"}], "notes_on_the_results": {"doubts": ["At saddle 1 none of the step's own bonds is clearly forming or breaking: each is either well beyond a bond's length or little changed by the unstable mode, in which Ru81 moves most. So it's either a very loose saddle or that of another motion on the way, such as a group's turning. Values that rest on it are this path's, and a better path may lie lower."]}}], "rates": {"about": "Rates are by transition-state theory, from each named method's energies on r²SCAN+rVV10's structures, with a value for each temperature. The spread is the range of the methods' logarithms. rev-vdW-DF2 and optB88-vdW are close kin, so their agreement shows little. Gases are ideal, with their translation, rigid rotation, symmetry number and spin. Calculated vibrations are r²SCAN+rVV10's harmonic ones, of the whole molecule and of the surface's light atoms that it engages. A small imaginary one counts as real, and any under 50 cm⁻¹ is raised to that. Estimated vibrations come from a rule of ours, which turns a gas's rigid motions into soft vibrations and is fitted to calculated ones, so their prefactors are only typical ones. On 919 calculated states, most of them outside that fit, it misses the free energy's thermal part by 12% on average (about 13-fold in a rate at 280 °C), and by far more with bulky ligands, so it's shifted to match a like calculated state where there is one. Every site is taken to cover 0.2 nm², to match the calculated one, to ignore its neighbours and to trap each molecule that strikes it while it's empty. Desorption follows from that by detailed balance. “At once” marks a constant over kT/h, about 10¹³ s⁻¹, where this theory fails and no spread is given. A reaction's rate is how fast an unreacted site is converted for good, if that were its only reaction. A product can fall back until its by-product leaves, or until a further step uses it up, which is assumed to take a second. Only the time that a site spends unreacted is counted, so a rate can exceed that step's. The rate includes the wait for a molecule, so it can't exceed the collisions, and methods that all reach that limit may still differ on the barrier. Tunnelling, other conformers and a weakly bound molecule's free gliding are left out, so the spread isn't the whole error. These are single steps on an ideal face, and not rates of growth.", "celsius": [150, 250, 350, 450], "gas_pressure_Pa": 10, "log10_collisions_with_a_site_per_second": [4.2, 4.2, 4.1, 4.1], "the_whole_molecule": {"vibrations": "calculated", "entropy_of_adsorption_J_per_mol_K_at_250_C_and_1_bar": -187, "desorption": {"log10_rate_constant_per_second": {"r²SCAN+rVV10": ["at once", "at once", "at once", "at once"], "rev-vdW-DF2": ["at once", "at once", "at once", "at once"], "optB88-vdW": [11.2, 12.5, "at once", "at once"], "HSE06-D3(BJ)": [11.8, 12.9, "at once", "at once"], "ωB97M-V": [12.0, "at once", "at once", "at once"]}}, "log10_share_of_sites_taken_if_it_did_not_react": {"r²SCAN+rVV10": [-9.1, -10.0, -10.6, -11.0], "rev-vdW-DF2": [-9.2, -10.1, -10.7, -11.1], "optB88-vdW": [-7.0, -8.3, -9.2, -9.8], "HSE06-D3(BJ)": [-7.6, -8.8, -9.6, -10.1], "ωB97M-V": [-7.8, -9.0, -9.7, -10.3], "spread": [2.2, 1.8, 1.5, 1.3]}}, "reactions": [{"equation": "Ru(chd)(CO)₃ → Ru(chd)(CO)₂* + CO", "vibrations": "calculated", "over_its_transition_state_from_the_bound_molecule": {"log10_prefactor_per_second_at_250_C": 13.7, "arrhenius_activation_energy_eV_at_250_C": {"r²SCAN+rVV10": 1.5, "rev-vdW-DF2": 1.45, "optB88-vdW": 1.39, "HSE06-D3(BJ)": 1.5, "ωB97M-V": 1.49}, "log10_rate_constant_per_second": {"r²SCAN+rVV10": [-4.3, -0.8, 1.5, 3.2], "rev-vdW-DF2": [-3.6, -0.3, 2.0, 3.6], "optB88-vdW": [-2.9, 0.3, 2.4, 4.0], "HSE06-D3(BJ)": [-4.3, -0.8, 1.5, 3.2], "ωB97M-V": [-4.1, -0.7, 1.6, 3.3], "spread": [1.4, 1.1, 0.9, 0.8]}}, "log10_reverse_rate_constant_per_second": {"r²SCAN+rVV10": [3.3, 4.8, 5.9, 6.7], "rev-vdW-DF2": [4.0, 5.4, 6.4, 7.1], "optB88-vdW": [4.6, 5.9, 6.8, 7.5], "HSE06-D3(BJ)": [1.2, 3.2, 4.5, 5.5], "ωB97M-V": [-0.2, 2.0, 3.6, 4.7], "spread": [4.8, 3.9, 3.2, 2.8]}, "desorption_of_its_by_product": {"log10_rate_constant_per_second": {"r²SCAN+rVV10": [12.9, "at once", 13.1, 13.1], "rev-vdW-DF2": [12.9, 13.0, 13.1, 13.1], "optB88-vdW": [12.3, 12.5, 12.7, 12.8], "HSE06-D3(BJ)": [12.4, 12.7, 12.8, 12.9], "ωB97M-V": [12.7, 12.8, 12.9, 13.0], "spread": [0.6, null, 0.4, 0.3]}}, "log10_chance_that_a_colliding_molecule_reacts_before_it_leaves": {"r²SCAN+rVV10": [-17.5, -15.0, -13.2, -11.9], "rev-vdW-DF2": [-17.0, -14.5, -12.8, -11.6], "optB88-vdW": [-14.1, -12.2, -10.9, -9.9], "HSE06-D3(BJ)": [-16.1, -13.8, -12.2, -11.0], "ωB97M-V": [-16.1, -13.8, -12.2, -11.1], "spread": [3.4, 2.8, 2.3, 2.0]}, "log10_rate_per_site_per_second_if_it_were_the_only_reaction": {"r²SCAN+rVV10": [-13.3, -10.8, -9.1, -7.8], "rev-vdW-DF2": [-12.8, -10.4, -8.7, -7.5], "optB88-vdW": [-9.9, -8.1, -6.8, -5.8], "HSE06-D3(BJ)": [-11.9, -9.6, -8.1, -6.9], "ωB97M-V": [-11.9, -9.7, -8.1, -7.0], "spread": [3.4, 2.7, 2.3, 2.0]}}, {"equation": "Si–H* + Ru(chd)(CO)₃ → Si–Ru(CO)₃(chd·H)*", "note": "By r²SCAN+rVV10 at 150 °C its product mostly falls back, so its rate rests on the assumed further step, and would be higher if that is quicker.", "vibrations": "calculated and estimated", "over_its_transition_state_from_the_bound_molecule": {"log10_prefactor_per_second_at_250_C": 13.5, "arrhenius_activation_energy_eV_at_250_C": {"r²SCAN+rVV10": 1.24, "rev-vdW-DF2": 1.2, "optB88-vdW": 1.13, "HSE06-D3(BJ)": 1.19, "ωB97M-V": 1.46}, "log10_rate_constant_per_second": {"r²SCAN+rVV10": [-1.2, 1.6, 3.5, 4.9], "rev-vdW-DF2": [-0.7, 2.0, 3.8, 5.2], "optB88-vdW": [0.1, 2.7, 4.4, 5.7], "HSE06-D3(BJ)": [-0.7, 2.0, 3.9, 5.2], "ωB97M-V": [-3.9, -0.5, 1.7, 3.4], "spread": [4.0, 3.2, 2.7, 2.3]}}, "log10_reverse_rate_constant_per_second": {"r²SCAN+rVV10": [0.8, 3.1, 4.7, 5.9], "rev-vdW-DF2": [2.1, 4.2, 5.6, 6.6], "optB88-vdW": [3.0, 4.9, 6.2, 7.2], "HSE06-D3(BJ)": [0.1, 2.6, 4.3, 5.5], "ωB97M-V": [-2.0, 0.9, 2.8, 4.3], "spread": [5.0, 4.0, 3.4, 2.9]}, "log10_rate_of_first_reaching_its_product_per_site_per_second": {"r²SCAN+rVV10": [-10.3, -8.4, -7.0, -6.1], "rev-vdW-DF2": [-10.0, -8.1, -6.8, -5.9], "optB88-vdW": [-6.9, -5.6, -4.7, -4.1], "HSE06-D3(BJ)": [-8.3, -6.8, -5.7, -4.9], "ωB97M-V": [-11.7, -9.5, -8.0, -6.9], "spread": [4.8, 3.9, 3.3, 2.8]}, "log10_rate_per_site_per_second_if_it_were_the_only_reaction": {"r²SCAN+rVV10": [-11.1, -11.5, -11.8, -12.0], "rev-vdW-DF2": [-12.0, -12.3, -12.4, -12.5], "optB88-vdW": [-9.9, -10.6, -11.0, -11.3], "HSE06-D3(BJ)": [-8.6, -9.3, -10.0, -10.4], "ωB97M-V": [-11.7, -10.4, -10.8, -11.2], "spread": [3.4, 3.0, 2.4, 2.1]}}]}, "run_times": ["placing of the adsorbate's starts, by geometry alone: 3 s on 4 vCPUs (Intel Xeon).", "relaxations with a learned potential, and not DFT, 2 runs (101 atoms): 3 to 45 s each on one shared H100.", "anneals by molecular dynamics, and relaxations with a learned potential, and not DFT, 3 runs (99 to 101 atoms): 44 to 70 s each on one shared H100.", "search for poses with the learned potential PET-MAD-S 1.6.0 and D3 (101 atoms): 939 s on 16 vCPUs (AMD EPYC).", "r²SCAN+rVV10 relaxation, with the learned potential PET-MAD choosing the steps, 11 runs (80 to 101 atoms): 41 to 397 s each on 16 vCPUs (AMD EPYC, Intel Xeon).", "r²SCAN+rVV10 single point, with a search for lower electronic states, 18 runs (80 to 101 atoms): 53 to 1,220 s each on 16 vCPUs (AMD EPYC, Intel Xeon).", "r²SCAN+rVV10 relaxation of a molecule in the DFT code, with the learned potential PET-MAD choosing the steps, 2 runs (2 to 21 atoms): 20 to 39 s each on 8 vCPUs (AMD EPYC, Intel Xeon).", "r²SCAN+rVV10 single point of a molecule in the DFT code, with a search for lower electronic states, 4 runs (2 to 21 atoms): 23 to 106 s each on 8 vCPUs (AMD EPYC, Intel Xeon).", "search for the step's paths with the learned potential PET-MAD and D3(BJ), 2 runs (101 atoms): 2,174 to 2,258 s each on 32 vCPUs (AMD EPYC, Intel Xeon).", "first guesses at the step's saddles with the learned potential PET-MAD and D3(BJ), 2 runs (101 atoms): 246 to 261 s each on 16 vCPUs (Intel Xeon).", "searches for saddles and their ends with a learned potential, and not DFT, 6 runs (101 atoms): 16 to 217 s each on one shared H100.", "turning groups about their bonds, with no energies, 2 runs: 2 s each on 4 vCPUs (AMD EPYC).", "checks of the proposed structures with the learned potential PET-MAD and D3(BJ), 2 runs (101 atoms): 99 to 171 s each on 8 vCPUs (Intel Xeon).", "r²SCAN+rVV10 search for saddles and their ends in the DFT code, with the learned potential PET-MAD choosing the steps, 2 runs (101 atoms): 3,896 to 5,628 s each on 32 vCPUs (Intel Xeon).", "r²SCAN+rVV10 search for saddles and their ends in the DFT code, with the learned potential PET-MAD choosing the steps, 2 runs (101 atoms): 1,847 to 2,377 s each on 16 vCPUs (AMD EPYC, Intel Xeon).", "rev-vdW-DF2 single point of a molecule in the DFT code, with a search for lower electronic states, 2 runs (2 to 21 atoms): 21 to 34 s each on 8 vCPUs (AMD EPYC, Intel Xeon).", "optB88-vdW single point of a molecule in the DFT code, with a search for lower electronic states, 2 runs (2 to 21 atoms): 17 to 30 s each on 8 vCPUs (AMD EPYC, Intel Xeon).", "HSE06-D3(BJ) single point of a molecule in the DFT code, with a search for lower electronic states (21 atoms): 9 s on one H200.", "ωB97M-V single point of a molecule in the DFT code, with a search for lower electronic states (21 atoms): 17 s on one H200.", "rev-vdW-DF2 single point, with a search for lower electronic states, 2 runs (80 to 101 atoms): 52 to 108 s each on 16 vCPUs (AMD EPYC).", "optB88-vdW single point, with a search for lower electronic states, 2 runs (80 to 101 atoms): 40 to 92 s each on 16 vCPUs (AMD EPYC, Intel Xeon).", "HSE06-D3(BJ) single point, with a search for lower electronic states (80 atoms): 13 s on one H200.", "ωB97M-V single point, with a search for lower electronic states (80 atoms): 46 s on one H200.", "rev-vdW-DF2 single points on 5 structures in the DFT code, with a search for lower electronic states (101 atoms): 1,808 s on 16 vCPUs (Intel Xeon).", "optB88-vdW single points on 5 structures in the DFT code, with a search for lower electronic states (101 atoms): 884 s on 16 vCPUs (Intel Xeon).", "HSE06-D3(BJ) single points on 5 structures in the DFT code, with a search for lower electronic states (101 atoms): 6,758 s on 16 vCPUs (Intel Xeon).", "ωB97M-V single points on 5 structures in the DFT code, with a search for lower electronic states (101 atoms): 10,548 s on 16 vCPUs (AMD EPYC).", "r²SCAN+rVV10 single points on 5 structures in the DFT code, with a search for lower electronic states (101 atoms): 1,533 s on 16 vCPUs (AMD EPYC).", "HSE06-D3(BJ) single point of a molecule in the DFT code, with a search for lower electronic states (2 atoms): 20 s on 8 vCPUs (Intel Xeon).", "ωB97M-V single point of a molecule in the DFT code, with a search for lower electronic states (2 atoms): 46 s on 8 vCPUs (Intel Xeon).", "rev-vdW-DF2 single points on 4 structures in the DFT code, with a search for lower electronic states (101 atoms): 243 s on 16 vCPUs (AMD EPYC).", "optB88-vdW single points on 4 structures in the DFT code, with a search for lower electronic states (101 atoms): 271 s on 16 vCPUs (AMD EPYC).", "HSE06-D3(BJ) single points on 4 structures in the DFT code, with a search for lower electronic states (101 atoms): 1,986 s on 16 vCPUs (Intel Xeon).", "a run of the DFT code that needed more memory (101 atoms): 10,733 s on 16 vCPUs (Intel Xeon).", "ωB97M-V single points on 4 structures in the DFT code, with a search for lower electronic states (101 atoms): 4,215 s on 32 vCPUs (AMD EPYC).", "r²SCAN+rVV10 single points on 4 structures in the DFT code, with a search for lower electronic states (101 atoms): 1,196 s on 16 vCPUs (AMD EPYC).", "r²SCAN+rVV10 force constants by finite differences in the DFT code, 16 runs (80 to 101 atoms): 260 to 2,381 s each on 16 vCPUs (AMD EPYC, Intel Xeon).", "r²SCAN+rVV10 force constants by finite differences in the DFT code, 2 runs (2 to 21 atoms): 34 to 882 s each on 8 vCPUs (AMD EPYC).", "HSE06-D3(BJ) single point, with a search for lower electronic states (101 atoms): 391 s on 16 vCPUs (AMD EPYC).", "ωB97M-V single point, with a search for lower electronic states (101 atoms): 3,093 s on 16 vCPUs (Intel Xeon)."]}